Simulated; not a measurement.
{"formula": "YGa2Al2", "space_group": "I4/mmm", "property": "relaxed structure and formation energy", "method": {"name": "r²SCAN", "program": "dft", "known_error": "On alloys and other crystals with few anions or none in our tests, it missed measured formation enthalpies by 0.05 eV per atom and volumes by 1.5% on average. Its competing phases and elements may have used any of our builds. Put on one zero, their energies agreed within 0.13 meV per atom in nine of ten, but about one magnetic run in fifty ended in another state."}, "notes": ["A learned potential took the relaxation's first steps, and DFT finished it. No distortion of lower symmetry was looked for, except any that an order of spins or orbitals brings, so the crystal may be unstable against one.", "The hull is built from a list of measured and predicted phases of these elements, in the same method. Most of those were relaxed by a learned potential and then loosely by DFT, which in a few left the potential's cell as it was.", "In our tests the cohesive energies of 22 transition metals missed by 0.4 eV per atom on average, and a compound carries its elements' errors in proportion.", "The states at the Fermi level are averaged over about 0.1 eV.", "The formation energy is relative to hcp Y (ferromagnetic in r²SCAN, unlike the real metal; the moments lower that metal by about 40 meV per Y atom), α-Ga and fcc Al.", "Our list of phases has no other structure of this formula, so none was compared."], "structure": {"cell": {"a": 4.132, "c": 11.035}, "sites": [["Y", "2a", 0, 0, 0], ["Ga", "4e", 0, 0, 0.3898], ["Al", "4d", 0, 0.5, 0.25]], "relaxed_in": "r²SCAN", "before_relaxation": {"source": "a calculated one from the Alexandria database", "space_group": "I4/mmm", "cell": {"a": 4.142, "c": 11.243}, "sites": [["Y", "2a", 0, 0, 0], ["Ga", "4e", 0, 0, 0.3905], ["Al", "4d", 0, 0.5, 0.25]]}}, "values": {"formation_energy_eV_per_atom": -0.437, "energy_above_hull_meV_per_atom": 27, "cohesive_energy_eV_per_atom": 3.83, "band_gap_eV": 0.0, "states_at_fermi_level_per_eV_per_atom": 0.41, "unenhanced_sommerfeld_coefficient_mJ_per_K2_per_mol_of_atoms": 0.98, "density_g_per_cm3": 4.98, "volume_Å3_per_atom": 18.84, "magnetic_order": "none", "dimensions_of_bonding": 3, "is_polar": false, "nearest_neighbours_Å": {"Ga–Ga": 2.43, "Ga–Al": 2.58, "Y–Ga": 3.16}, "neighbours": {"Y": "8 Ga at 3.16 Å and 8 Al at 3.45 Å", "Ga": "1 Ga at 2.43 Å, 4 Al at 2.58 Å and 4 Y at 3.16 Å", "Al": "4 Ga at 2.58 Å, 4 Al at 2.92 Å and 4 Y at 3.45 Å [distorted cuboctahedron]"}, "lowest_mixture_of_other_formulas": [{"formula": "YGa2", "space_group": "P6/mmm", "share_of_atoms": 0.6, "formation_energy_eV_per_atom": -0.773, "structure_is_from": "the Materials Project"}, {"formula": "Al", "share_of_atoms": 0.4}], "energy_above_that_mixture_meV_per_atom": 27}, "notes_on_the_results": {"notes": ["The relaxed crystal is itself among the listed phases, one built by analogy with a form of CeGa₂Al₂.", "No lower state came from starting with parallel or opposed spins."]}, "run_times": {"relaxation_and_ground_state": ["The learned potential PET-MAD, first guess at the structure, which DFT may not use (5 atoms): 17 s on 4 vCPUs (AMD EPYC).", "r²SCAN single point, 9 runs: from 5 s (5 atoms, 400 k-points, light settings) to 11 s (10 atoms, 200 k-points, spin-polarised, light settings) on 4 vCPUs (AMD EPYC), summing to 65 s.", "r²SCAN single point (10 atoms, 288 k-points, spin-polarised, light settings): 8 s on 16 vCPUs (AMD EPYC).", "r²SCAN relaxation, 2 runs (5 atoms): 9 s (400 k-points, 5 steps) and 13 s (864 k-points, 4 steps) on 4 vCPUs (AMD EPYC).", "r²SCAN single point with band energies (5 atoms, 512 k-points, bands at 187 k-points): 9 s on 4 vCPUs (AMD EPYC).", "Together these used 9.7 vCPU-minutes."]}}